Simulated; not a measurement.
{"formula": "BaAg2SiTe3Se", "space_group": "Cm", "property": "large polarons", "method": {"name": "r²SCAN+rVV10, by Fröhlich's model and Feynman's solution of it, from the band masses, the Born charges and the vibrations at Γ, with the response to a field in r²SCAN", "program": "dft", "known_error": "In our tests on six simple semiconductors and halides, the electrons' coupling lay within 20% of the value that follows from measurements in five (listed by Devreese, arXiv:cond-mat/0004497) and was half of it in CuCl (whose measured phonon we took from memory), and holes, edges of d or f bands and compounds of Pb, Bi or Po weren't tested."}, "notes": ["Spin–orbit coupling is left out. Where an edge is made of the levels of Te or Se, other than s levels, it can change that carrier's mass severalfold, and the other values change with the mass.", "Masses are in electron masses, at the polar phonons' energy from each band edge, and α is the Fröhlich coupling. The model leaves out short-range forces, which can trap a carrier whatever its α.", "Here k is in the reciprocal vectors of the cell that is given.", "The remaining notes are on the crystal's structure and ground state.", "r²SCAN+rVV10 puts Cu's and Ag's filled d levels too high, so such a compound's gap is typically 0.6 to 1.1 eV too narrow, and can close."], "caution": "Some of these results are doubtful; see the notes after them.", "structure": {"cell": {"a": 8.71, "b": 10.627, "c": 6.682, "beta": 129}, "sites": [["Ag", "4b", 0, 0.2455, 0], ["Ba", "2a", 0.4704, 0, 0.4631], ["Si", "2a", 0.9923, 0, 0.5172], ["Te", "2a", 0.6442, 0, 0.1039], ["Te", "4b", 0.1497, 0.1951, 0.5064], ["Se", "2a", 0.0096, 0, 0.8706]], "relaxed_in": "r²SCAN+rVV10", "starting_structure": "a calculated one from the Open Quantum Materials Database"}, "values": {"electron_frohlich_coupling": null, "electron_polaron_binding_meV": null, "electron_polaron_mass_m_e": null, "hole_frohlich_coupling": null, "hole_polaron_binding_meV": null, "hole_polaron_mass_m_e": null, "mean_longitudinal_polar_phonon_meV": null}, "ground_state": {"method": "r²SCAN+rVV10", "program": "dft", "energy_above_hull_meV_per_atom": 38, "magnetic_order": "none"}, "notes_on_the_results": {"notes": ["A polar vibration is so soft that the coupling depends on small errors in the forces. The lowest polar one lies at 7 cm⁻¹, and its kinetic energy is 96% Ag. Adding (2.5 meV)² to the square of each vibration's energy changes the coupling by more than our limit of 8%.", "ε∞ is 7.87 and ε₀ is 12.2, and 1/ε∞ − 1/ε₀, as a mean over directions, is 0.0446. The longitudinal polar modes that screen most lie between 10 and 45 meV. One mean stands for them only roughly. Of all this, only ε∞ counts as a value.", "Electrons, at the zone-boundary point k = (1, 0, −0.5): the conductivity mass is 0.41, and α uses ⟨√m⟩² = 0.41. Summed over the polar modes, α is 0.96, and with a mean phonon of 14 meV the length √(ħ/2mω) is 25.6 Å. The polaron is bound by 13.7 meV, and its mass is 0.49. Another valley at Γ, 0.09 eV further from the gap, is left out. None of these numbers for the electrons counts as a value, since they rest on that soft vibration.", "Holes, at the zone-boundary point k = (1, 0, −0.5): the conductivity mass is 0.35, and α uses ⟨√m⟩² = 0.36. Summed over the polar modes, α is 0.89, and with a mean phonon of 14 meV the length √(ħ/2mω) is 27.4 Å. The polaron is bound by 12.8 meV, and its mass is 0.41. None of these numbers for the holes counts as a value, since they rest on that soft vibration.", "The lowest vibration at Γ, at 7 cm⁻¹, is too near zero to tell whether the crystal would distort.", "With so narrow a calculated gap, ε∞ and a light band's mass can be far off, and the polarons' values with them."]}, "run_times": {"this_property": ["r²SCAN+rVV10 finite-difference Γ-point phonons with their ground state, 2 runs (8 atoms): 6.3 min (168 k-points) and 17 min (648 k-points) on 16 vCPUs (Intel Xeon).", "r²SCAN DFPT permittivity and Born charges with their ground state (8 atoms, 168 k-points, further k-points of its own for the field's response): 3.7 min on 16 vCPUs (Intel Xeon).", "r²SCAN+rVV10 single point with band energies (8 atoms, 90 k-points, bands at 105 k-points): 24 s on 16 vCPUs (Intel Xeon).", "r²SCAN+rVV10 single point with band energies, 3 runs (8 atoms, 90 k-points, bands at 5 k-points): 24 to 29 s each on 4 vCPUs (Intel Xeon), summing to 80 s.", "Together these used 7.4 vCPU-hours."]}}